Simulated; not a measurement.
{"formula": "SrYAgTe3", "space_group": "Cmcm", "property": "effective masses", "method": {"name": "r²SCAN+rVV10 without spin–orbit coupling or phonons, as the bare bands' conductivity masses, averaged over each edge's carriers at 300 K", "program": "The DFT code and BoltzTraP2 26.3.1", "known_error": "In our tests against HSE06 with spin–orbit coupling, r²SCAN's mean masses were 8% off for the electrons of 12 semiconductors and 13% off for the holes of nine, which were mostly too light."}, "notes": ["A carrier's mass is the harmonic mean over directions.", "The distance to the next band is the least at one k-point, among the states within 0.1 eV of the edge.", "Spin–orbit coupling on its heavy atoms can change the masses markedly.", "Coordinates of k are in the reciprocal axes of the conventional cell.", "The remaining notes are on the crystal's structure and ground state.", "r²SCAN+rVV10 puts Cu's and Ag's filled d levels too high, so such a compound's gap is typically 0.6 to 1.1 eV too narrow, and can close.", "With spin–orbit coupling a gap in r²SCAN+rVV10 is usually too narrow, so it needn't be nearer the real one than the gap without."], "caution": "The crystal's structure or ground state is in some doubt; see the notes after the results.", "structure": {"cell": {"a": 4.409, "b": 14.651, "c": 11.358}, "sites": [["Ag", "4c", 0, 0.4717, 0.25], ["Sr", "4c", 0, 0.7599, 0.25], ["Y", "4a", 0, 0, 0], ["Te", "4c", 0, 0.0892, 0.25], ["Te", "8f", 0, 0.3571, 0.0556]], "relaxed_in": "r²SCAN+rVV10", "starting_structure": "a calculated one, made by putting other elements into a structure from the Materials Project or the Crystallography Open Database and relaxing it with the learned potential PET-OMat"}, "values": {"electron_mass_mₑ": 0.64, "electron_masses_by_direction_mₑ": {"along a": 0.33, "along b": 1.1, "along c": 1.3}, "electron_density_of_states_mass_mₑ": 0.77, "effective_density_of_conduction_states_at_300_K_per_cm3": 1.7e+19, "conduction_bottom_at": "zone-boundary point k = (0, 1, 0)", "distance_to_the_next_conduction_band_eV": 0.14, "hole_mass_mₑ": 0.58, "hole_masses_by_direction_mₑ": {"along c": 0.46, "along a": 0.48, "along b": 1.1}, "hole_density_of_states_mass_mₑ": 0.88, "effective_density_of_valence_states_at_300_K_per_cm3": 2.1e+19, "valence_top_at": "Γ", "distance_to_the_next_valence_band_eV": 0.0}, "ground_state": {"method": "r²SCAN+rVV10", "program": "dft", "energy_above_hull_meV_per_atom": 11, "magnetic_order": "none"}, "notes_on_the_results": {"notes": ["The remaining notes are on the crystal's structure and ground state.", "The crystal lies 11 meV per atom above another structure of this formula, one from OQMD in space group Pnma."]}, "run_times": {"this_property": ["r²SCAN+rVV10 single point with band energies, 6 runs (12 atoms, 24 k-points): from 9 s (bands at 43 k-points) to 23 s (bands at 320 k-points) on 16 vCPUs (AMD EPYC), summing to 1.8 min.", "BoltzTraP2, band interpolation and Boltzmann transport (12 atoms, 6 bands, 402 irreducible k-points): 19 s on 4 vCPUs (AMD EPYC).", "Together these used 29 vCPU-minutes."]}}